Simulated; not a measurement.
{"formula": "Sr2UPuO6", "space_group": "P2_1/c", "property": "band gap", "method": {"name": "HSE06, without phonons or spin–orbit coupling", "program": "dft", "known_error": "We have no test on such magnets, and in our tests on four magnetic dioxides of actinides HSE06 missed the measured gap by 0.3 eV on average."}, "notes": ["The least direct gap is taken within one spin.", "HSE06 with spin–orbit coupling isn't set up here for magnets.", "Spin–orbit coupling, which is left out, splits a partly filled f shell, and may change this gap markedly.", "Coordinates of k are in the reciprocal axes of the conventional cell.", "The remaining notes are on the crystal's structure and ground state.", "A partly filled 5f shell has several states in r²SCAN, and a calculation can end in one that is up to 0.1 eV per atom above the lowest, with another gap and another ranking of the magnetic orders.", "The ground state's moments on uranium and plutonium are the spins alone, without the orbital moments that spin–orbit coupling brings. The real moments on uranium and plutonium, and their order, may be quite different, or they may vanish.", "r²SCAN puts the filled 5f levels of plutonium too high and the empty ones too low, so the real gap may be much wider than r²SCAN's, as it was by 1.5 to 2 eV in our tests of three dioxides.", "The ground state's two gaps alone don't show whether spin–orbit coupling has inverted the bands.", "r²SCAN+U can choose the wrong magnetic order, or give one to a crystal that really has none."], "structure": {"cell": {"a": 5.991, "b": 6.183, "c": 10.456, "beta": 124.68}, "sites": [["Sr", "4e", 0.268, 0.0472, 0.7537], ["U", "2a", 0, 0, 0], ["Pu", "2d", 0.5, 0, 0.5], ["O", "4e", 0.1286, 0.0505, 0.2381], ["O", "4e", 0.2595, 0.7146, 0.0661], ["O", "4e", 0.3419, 0.1921, 0.0511]], "relaxed_in": "r²SCAN+U (U = 1 eV on uranium)", "starting_structure": "a calculated one from the Alexandria database"}, "values": {"band_gap_eV": 2.44, "gap_type": "indirect, but nearly direct", "valence_top_at": "zone-boundary point k = (0.5, 0, 0)", "conduction_bottom_at": "zone-boundary point k = (0, 0.5, 0.5)", "least_direct_gap_eV": 2.47, "least_direct_gap_at": "zone-boundary point k = (0.5, 0, 0)", "band_gap_with_spin_orbit_eV": null, "sizes_of_the_largest_moments_within_atomic_spheres_μB": {"Pu": 4.36, "U": 0.92}}, "ground_state": {"method": "r²SCAN+U", "program": "dft", "energy_above_hull_meV_per_atom": 0, "band_gap_eV": 0.7, "band_gap_with_spin_orbit_eV": 0.5, "magnetic_order": "ferromagnetic"}, "notes_on_the_results": {"notes": ["Both edges belong to the majority spin."]}, "run_times": {"this_property": ["HSE06 single point with band energies, 2 runs (20 atoms, 24 k-points, bands at 5 k-points, spin-polarised): 8.0 to 9.4 min each on 16 vCPUs (Intel Xeon).", "PBEsol+U single point, 2 runs (20 atoms, 8 k-points, spin-polarised): 43 to 83 s each on 4 vCPUs (Intel Xeon).", "PBEsol+U search for the lowest filling of the orbitals (20 atoms, 8 k-points, spin-polarised, light settings): 4.5 min on 4 vCPUs (Intel Xeon).", "Together these used 5.1 vCPU-hours."]}}